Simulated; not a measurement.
{"step": "CHOH* → CH* + OH*", "face": "NiAl(100)", "about": "Part of a network of reactions for the thermal atomic layer deposition of NiAl on itself. The slab was cut from the crystal at rev-vdW-DF2's lattice (a = 2.881 Å), and is 8.6 Å thick, with its lowest 57% of atoms held and Al outermost. In rev-vdW-DF2 its surface energy is 26% above that of the lowest face that was tried, (110), at chemical potentials midway between those of the film's equilibria with its two neighbouring solids. In rev-vdW-DF2's tests of this slab with Cl, CO and an adatom, a finer k-mesh than the energies' moved an energy of adsorption by up to 0.02 eV (1.4%), a wider cell (where the site was the same) by 0.007 eV (0.4%), and more held layers by 0.03 eV (1.9%), where the percentages are of those energies' mean size.", "method": "Plane-wave PAW DFT in our DFT code. rev-vdW-DF2 made the structures and vibrations, from starts that learned potentials proposed, and r²SCAN+rVV10, optB88-vdW and RPBE are single points on those structures. optB88-vdW is close kin to rev-vdW-DF2, so their agreement shows little, and RPBE has no dispersion, so it binds large fragments too weakly. A star marks what is adsorbed. Each fragment is alone in its cell on a clean face, where a film that grows is crowded and rough. Energies are electronic, with no zero-point energy unless they say so. The slab is Al48Ni36, with its lowest 48 atoms held, in a cell of 1.00 nm² by 25 Å, with a dipole correction. Its k-mesh is 2×2 shifted for structures and 3×3 shifted for energies, which are extrapolated from a Gaussian smearing of 0.2 eV. Each energy had a search for lower electronic states. rev-vdW-DF2's also tested for a magnet, and the other methods have spin only where it found one. Wavenumbers are with the slab held still, so by the reduced mass the stretch of a bond to one of its atoms is too low, by up to about half where that atom is much the lighter. Reactants and products are each at their lowest found, and apart, from runs that aren't among those timed here. Atoms count as bonded within 1.22 times the sum of their covalent radii plus 0.1 Å, and hollows of different stacking aren't told apart.", "search": "The learned potential PET-MAD began 18 scans and 40 guesses with the bonds half made, and refined the lowest, which it also tried at 24 other places. Another learned potential climbed from 32 copies of the lowest tops. DFT tried 2 of the lowest paths, and a lower one may exist. Moves between sites and conformers are taken to be faster than the step. One calculator jumped between all these structures, which is the likely cause of any warning on its trajectory's energy.", "known_errors": ["Against 15 barriers of small molecules on Ru, Rh, Ir and NiAl, derived from measurements (three are those of functionals that match molecular beams, one of them RPBE), the mean absolute error was 0.41 eV (46% of the mean size) in rev-vdW-DF2, 0.50 (55%) in r²SCAN+rVV10, 0.35 (39%) in optB88-vdW and 0.16 (18%) in RPBE. On average rev-vdW-DF2 put the 7 from the gas 0.56 eV (77%) too low, the 5 splittings on the surface 0.29 eV (31%) too low and the 3 recombinations 0.28 eV (22%) too high. In rev-vdW-DF2, 29 differences between them of over 0.2 eV (0.87 on average) were 58% off, and 86% had the right sign. So rev-vdW-DF2 missed our pass mark (0.2 eV and 25%, with differences under 50% off and 85% right in sign). RPBE met it. Trends between faces are barely tested. No measured case had a halogen, a precursor or a large ligand, or was on Mo or a silicide.", "A random 162 steps were searched again on PET-MAD alone, about three times as hard and from another seed. In rev-vdW-DF2 its top was over 0.1 eV lower (about 14% of a typical barrier) in 24, and that much higher in 11. Only 10 of the lower ones were converged saddles that lead to the products, and those were at most 0.5 eV lower.", "As a test of the program alone, VASP made r²SCAN+rVV10 single points on the same structures for 1099 steps of smaller fragments without spin. Its barriers differed from our DFT code's by a mean 0.004 eV (0.6% of their mean size), and by at most 0.03."], "outcome": "The top is a saddle that was converged on DFT's forces, with a negative curvature along its mode. DFT relaxations from its two sides gave the structures before and after it. Those could stop at 0.05 eV/Å, so either may be a shelf and no true minimum.", "top_above_the_reactants_eV": {"rev-vdW-DF2": 0.06, "r²SCAN+rVV10": 0.03, "optB88-vdW": 0.05, "RPBE": 0.12, "range": "0.09 eV, of values near zero (0.03 eV without RPBE)"}, "reaction_energy_eV": {"rev-vdW-DF2": -2.07, "r²SCAN+rVV10": -2.22, "optB88-vdW": -2.13, "RPBE": -2.13, "range": "0.15 eV, 7% of their mean size (0.15 eV without RPBE)", "signs": "agree"}, "rates": {"about": "By transition-state theory, at kT/h over the highest in free energy of the top and the two sides, with no tunnelling, diffusion or count of equivalent paths. Where two fragments meet, a constant is per site, and is to be multiplied by both coverages. The adsorbate's atoms vibrate harmonically on a rigid slab, with imaginary modes and those under 50 cm⁻¹ raised to that, which understates the entropy of what is loosely bound.", "°C": [200, 300, 400], "forward": {"rev-vdW-DF2_zero_point_change_to_the_top_eV": -0.05, "rev-vdW-DF2_prefactor_over_the_top_at_300_°C_per_s": "9.2e+12", "log10_rate_constant_per_s": {"rev-vdW-DF2": [12.8, 12.9, 12.9], "r²SCAN+rVV10": [13.0, 13.1, 13.1], "optB88-vdW": [12.9, 12.9, 13.0], "RPBE": [12.1, 12.3, 12.5], "range": [0.9, 0.8, 0.6], "range_without_RPBE": [0.2, 0.2, 0.2]}}, "backward": {"rev-vdW-DF2_zero_point_change_to_the_top_eV": 0.01, "rev-vdW-DF2_prefactor_over_the_top_at_300_°C_per_s": "6.2e+12", "log10_rate_constant_per_s": {"rev-vdW-DF2": [-10.0, -6.0, -3.2], "r²SCAN+rVV10": [-11.4, -7.1, -4.1], "optB88-vdW": [-10.6, -6.5, -3.6], "RPBE": [-11.3, -7.1, -4.1], "range": [1.4, 1.1, 0.9], "range_without_RPBE": [1.4, 1.1, 0.9]}}}, "in_rev-vdW-DF2": {"apart": {"CHOH*": "C to 2 Al; O to 1 Al", "CH*": "C to 4 Al", "OH*": "O to 2 Al"}, "along_the_path": {"before": {"eV_against_the_top_on_the_structures_mesh": 0.0, "parting_C1–O3_Å": 1.65, "bonded": "C to 2 Al; O to 2 Al"}, "top": {"eV_against_the_top_on_the_structures_mesh": 0.0, "parting_C1–O3_Å": 1.74, "bonded": "C to 2 Al; O to 2 Al"}, "after": {"eV_against_the_top_on_the_structures_mesh": -2.07, "parting_C1–O3_Å": 4.33, "bonded": "C to 4 Al; O to 2 Al"}}, "at_the_top": {"bonds_to_the_slab_Å": {"C1–Al(s)": [2.02, 2.02], "O3–Al(s)": [2.12, 2.12]}, "own_bonds_Å": {"C1–H2": 1.1, "C1–O3": 1.74, "O3–H4": 0.99}, "bader_charge_e": -1.76, "bader_charges_e": {"C1": -1.07, "H2": 0.03, "O3": -1.27, "H4": 0.55}, "work_function_eV": {"clean": 4.22, "with_it": 3.71}, "largest_move_of_a_slab_atom_Å": 0.22, "wavenumbers_cm-1": "167i 169 241 341 457 509 625 711 866 1085 2998 3459", "structure_Å": "C1 0.00 0.00 1.42; H2 -0.15 0.10 2.51; O3 1.45 -0.97 1.40; H4 1.74 -1.16 2.32; Al(s) 0.31 1.45 0.05; Al(s) -1.22 -0.84 0.04; Al(s) 1.19 -2.46 -0.07; Al(s) 2.73 -0.14 -0.07"}}, "run_times": ["a search for a fragment's poses with the learned potential PET-MAD (88 atoms): 244 s on 16 vCPUs (Intel Xeon).", "a search for a step's saddles with the learned potential PET-MAD (88 atoms): 1,765 s on 16 vCPUs (AMD EPYC).", "rev-vdW-DF2 search for a saddle and its ends in our DFT code, with the learned potential PET-MAD choosing the steps (88 atoms): 888 s on 16 vCPUs (Intel Xeon).", "rev-vdW-DF2 relaxation of a slab in our DFT code (84 atoms): 53 s on 16 vCPUs (Intel Xeon).", "rev-vdW-DF2 single point on a slab in our DFT code, with a search for lower electronic states, 3 runs (84 to 88 atoms): 25 to 516 s each on 16 vCPUs (AMD EPYC, Intel Xeon).", "r²SCAN+rVV10 single point on a slab in our DFT code, with a search for lower electronic states, 2 runs (84 to 88 atoms): 154 to 214 s each on 16 vCPUs (AMD EPYC, Intel Xeon).", "optB88-vdW single point on a slab in our DFT code, with a search for lower electronic states, 2 runs (84 to 88 atoms): 37 to 86 s each on 16 vCPUs (AMD EPYC).", "RPBE single point on a slab in our DFT code, with a search for lower electronic states, 2 runs (84 to 88 atoms): 57 to 58 s each on 16 vCPUs (Intel Xeon).", "searches for saddles and their ends with a learned potential, and not DFT (88 atoms): 24 s on one shared H100.", "rev-vdW-DF2 force constants of an adsorbate by finite differences in our DFT code (88 atoms): 503 s on 16 vCPUs (Intel Xeon)."]}